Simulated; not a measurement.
{"title": "H₂O breaking the Si–N back bond of (*N)₂Si(OH)₂, with a neighbouring group of the surface as the proton's relay, on β-Si₃N₄(0001) with 6.0 OH and 6.0 NH per nm² (after 1 H₂O)", "sort": "cleavage of a back bond", "process": "chemical etching, by neutral molecules or atoms in a vacuum, with no ions, light or solvent", "equation": "(*N)₂Si(OH)₂ + H₂O(g) → (*N)Si(OH)₃ + *NH", "notation": "A star marks an atom that is bound to the rest of the solid, a dot a dangling bond, and (g) one molecule or atom in the gas.", "surface": "β-Si₃N₄(0001) with 6.0 OH and 6.0 NH per nm². The surface had already been through (*N)₂(*NH)Si(OH) + H₂O(g) → (*N)₂Si(OH)₂···*NH₂. Each earlier step gave the lowest such product that a search found, whatever its barrier. The reacting atom also has a dative bond to *NH₂, which the step's equation leaves out.", "molecules": ["H₂O, water"], "series": [{"series": "A molecule breaks one of a surface atom's bonds (the etchant: H₂O; the surface: β-Si₃N₄(0001) with 6.0 OH and 6.0 NH per nm²; the site: 1; the bond: to *N (a back bond); the atom's end groups: (OH)₂; the atom's bonds to the solid: 2; the earlier steps: 1 × H₂O)", "what_changes": "the proton's relay", "here": "a group of the surface"}, {"series": "A molecule breaks one of a surface atom's bonds (the etchant: H₂O; the proton's relay: a group of the surface; the atom's end groups: (OH)₂; the atom's bonds to the solid: 2; the earlier steps: 1 × H₂O; the kind of bond: one to the solid)", "what_changes": "the surface and its site, and where an atom has unlike bonds the one that breaks", "here": "β-Si₃N₄(0001) with 6.0 OH and 6.0 NH per nm²; site 1; (*N)₂Si(OH)₂; bond to *N (a back bond)"}, {"series": "A molecule breaks one of a surface atom's bonds (the etchant: H₂O; the proton's relay: a group of the surface; the surface: β-Si₃N₄(0001) with 6.0 OH and 6.0 NH per nm²; the site: 1; the atom's end groups at first: (OH); the kind of bond: one to the solid; the earlier steps' gas: H₂O)", "what_changes": "the number of earlier steps on that atom, and where an atom has unlike bonds the one that breaks", "here": "1, (*N)₂Si(OH)₂, bond to *N (a back bond)"}], "method": {"slab": "The slab was cut from the bulk crystal, with five atomic planes. Its lowest layers are held at the bulk's places, and their cut bonds are capped with H. Its top was annealed with the learned potential PET-MAD-S 1.6, and r²SCAN+rVV10 then chose among several forms. For this record DFT relaxed all but the 60 held atoms of the slab's 153 (Si₄₅N₆₀H₃₈O₁₀), in a periodic cell of 13.16 by 13.16 Å at 120° (1.50 nm²) that is 25 Å high. The cell's sides and the held atoms' places were set beforehand, with our DFT code, another plane-wave PAW code.", "dft": "Plane-wave PAW DFT in VASP 6.6.1, with a cutoff of 500 eV, the Γ point alone, Gaussian smearing of 0.01 eV and a dipole correction. Each gas is one molecule in a box, at the same cutoff. The PAW datasets are VASP's H_GW, N_GW_new, O_GW_new and Si, whose projectors are applied in real space on slabs. Structures were converged on r²SCAN+rVV10's own forces, to 0.03 eV/Å unless a doubt says otherwise, by our optimiser, in which a learned potential only chooses the next point. Each energy is then a single point from a fresh start, with its total moment held at a whole number. Where a closed shell on a slab had orbitals that polarise easily, or a narrow gap, a start with opposed moments was tried too, and a triplet if that won, if the gap was narrow or, in r²SCAN+rVV10, if one atom had filled and empty levels close together. A molecule with a small gap was tried at other total moments. Other methods began from r²SCAN+rVV10's moments, and on a slab kept an open shell's total. The lowest state is given, and that search can miss a lower one. The values in HSE06-D3(BJ), rev-vdW-DF2 and RPBE are such single points on r²SCAN+rVV10's structures, and not those methods' own minima or saddles. RPBE has no dispersion term, so can put a state that dispersion binds, as it does a large adsorbed molecule, far too high. Short launches in RPBE start each run, seed its spins, and print the charges of r²SCAN+rVV10's orbitals, which they then hold still. Their energies and forces, of which VASP can warn, aren't used. HSE06's exact exchange is on VASP's coarser grid (PRECFOCK = Fast), which by an estimate puts about 1% of such cases off by 0.02 to 0.05 eV, or over 10% of a small value.", "search": "Paths were searched with the potential PET-MAD (PET-MAD-S 1.6, learned from r²SCAN without spin), with D3(BJ) added. From 8 choices of reacting atoms it relaxed 215 poses with the bonds half made, tried to climb from 31 of them to saddles, and drove the bonds from 16 other starts, and found 19 paths, repeats included. 4 of the lowest paths were then tried in DFT. The record gives one that runs downhill from the gas if there is one, and otherwise the lowest, preferring those without side reactions. Each saddle has a negative curvature in DFT, and was followed down on both sides. A lower path, or another reaction altogether, may exist. Any barrier between the gas and the path's start wasn't searched for in DFT. Beside those counts, a second search from 32 new starts, with another learned potential, offered DFT one further path. The lowest product was also sought by a second search, from new starts. Paths were only sought at the bonds that have a relay nearby, but products at any of the site's like bonds. DFT also relaxed an adsorbed form that an earlier search had met on this surface, for this step or another. That gave the adsorbed complex.", "clusters": "A value “on a cluster” is the slab's in HSE06-D3(BJ), plus the named method's less HSE06-D3(BJ)'s on H16N4O3Si4, which is cut from each structure around the reacting atoms, with H on its 10 cut bonds. A gas is its own cluster. Those runs are PySCF's, all-electron and scalar-relativistic (X2C), with density fitting and no counterpoise correction. The functionals are in x2c-TZVPPall with added diffuse functions, and the VV10 and rVV10 terms are evaluated on densities that were converged without them. CCSD(T) is on restricted Hartree–Fock orbitals in x2c-TZVPPall, with a frozen core, and without the empty natural orbitals that MP2 and HSE06 hardly fill. MP2 adds those orbitals and the step to x2c-QZVPPall with diffuse functions, without extrapolating. Whatever the cluster leaves out, such as most of a molecule's binding by dispersion, stays the hybrid's. As a test of the cut, the change from r²SCAN+rVV10 to HSE06-D3(BJ) in the reaction energy differs by 0.11 eV between cluster and slab, or 6% of that value. In six steps of deposition, ωB97M-V's values on a cluster lay a mean 0.07 eV (6%) from its values on the whole slab in our DFT code, mostly binding more, and 0.19 eV (25%) for one adsorption.", "zero_point_terms": "They are harmonic, from the vibrations of 16 atoms at and around the reacting bonds, with all the others held. DFT's are from central differences of 0.03 Å, which soften the turning of an X–H, so that a free H₂'s or HF's reads up to about 200i cm⁻¹. "}, "known_errors": ["Where 17 saddles from the same search were set against experiments, mostly for small molecules on silicon and metals, r²SCAN+rVV10's energy from the gas was off by 0.38 eV on average (70% of their mean size), and too low in 16. Against seven measured activation energies of eliminations from silanes, halodisilanes and germanes in the gas, r²SCAN+rVV10 with zero-point terms was off by 0.18 eV on average (8%), and missed our mark on the changes between like reactions (0.28 eV off, or about 100% of their mean size). On those molecules ωB97M-V (7%) and CCSD(T) (5%) met our marks. The highest step of one atom's removal didn't predict the measured activation energies of eight whole etches of Si and SiO₂, and missed our mark. Three of those, all by halogens or their atoms, had a stage for which no path to a stable product was found, and the other five were off by 0.8 eV on average (about 80%). These checks, and any counts of repeated searches, are from calculations in our DFT code, another code. The quickest 26 of 28 steps that were searched afresh in both codes had the same sort of outcome, though in one a search found only a part of the path. Their r²SCAN+rVV10 barriers and other energies differed by a mean 0.018 eV (under 2%), and by at most 0.05 eV but for two reaction energies (0.13 and 0.28 eV), whose searches probably found different products. The other 2 weren't compared.", "In a random 44 steps with a whole barrier, a harder search from another seed moved that by a mean 0.04 eV (3%), and lowered no highest saddle by over 0.05 eV, but in two it found only a barrier 0.3 or 0.5 eV (5 or 48%) higher. Of eight with a partial or stray path, it lowered one by 1.05 eV (75% of those barriers' mean). Of 11 with no barrier, it gave a saddle in one. ", "Energies are electronic ones, extrapolated to no smearing, with no zero-point, thermal or entropy terms and no spin–orbit coupling. They hold for this slab and coverage, and the slab's size wasn't varied for this case.", "A surface that earlier steps prepared may not be in its lowest form. "], "doubts": ["Some of these results are doubtful; see the notes after them."], "reacting_bonds": {"mechanism_searched": "The reacting Si atom gains OH, and the N atom from which it parts gains H. The proton goes by way of a neighbouring group of the surface, which takes it and gives up one of its own.", "site_and_mechanism": "by a relay", "bonds_to_form": ["Si85–O154", "N99–H155", "N79–H152"], "bonds_to_break": ["O154–H155", "N99–H152", "Si85–N79"]}, "outcome": "Two saddles were found on the path. The last earlier step costs about 1 eV or more in r²SCAN+rVV10, and the values here include the relief of any strain that it left.", "values": [{"quantity": "barrier, for a later part of the step", "definition": "The energy of saddle 2 less that of the path's start. It's the path's largest rise from a minimum to a later saddle.", "eV": {"r²SCAN+rVV10": 1.45, "CCSD(T) on a cluster": 1.63, "HSE06-D3(BJ)": 1.54, "rev-vdW-DF2": 1.36, "RPBE": 1.46, "ωB97M-V on a cluster": 1.55}, "agreement": "The slab's 3 methods with dispersion span 0.18 eV, or 12% of r²SCAN+rVV10's value.", "zero_point_term_to_add_eV": {"r²SCAN+rVV10": -0.07}}, {"quantity": "saddle's energy from the gas, for a later part of the step", "definition": "The energy of saddle 2 less that of the reactants apart. It's negative where the saddle lies below the gas's level.", "eV": {"r²SCAN+rVV10": 0.01, "CCSD(T) on a cluster": 0.32, "HSE06-D3(BJ)": 0.2, "rev-vdW-DF2": 0.08, "RPBE": 0.18, "ωB97M-V on a cluster": 0.25}, "agreement": "The slab's 3 methods with dispersion agree on the sign, and span 0.19 eV.", "zero_point_term_to_add_eV": {"r²SCAN+rVV10": -0.02}}, {"quantity": "reverse barrier, for a part of the step", "definition": "The energy of saddle 2 less that of the path's end. It's the largest such rise on the way back from the path's end.", "eV": {"r²SCAN+rVV10": 1.79, "CCSD(T) on a cluster": 1.94, "HSE06-D3(BJ)": 1.79, "rev-vdW-DF2": 1.64, "RPBE": 1.83, "ωB97M-V on a cluster": 1.89}, "agreement": "The slab's 3 methods with dispersion span 0.15 eV, or 8% of r²SCAN+rVV10's value.", "zero_point_term_to_add_eV": {"r²SCAN+rVV10": -0.07}}, {"quantity": "adsorption energy", "definition": "The energy of the adsorbed complex less that of the reactants apart. It's negative where the gas binds, before it reacts. Only places near the reacting sites were searched.", "eV": {"r²SCAN+rVV10": -0.77, "CCSD(T) on a cluster": null, "HSE06-D3(BJ)": -0.74, "rev-vdW-DF2": -0.72, "RPBE": -0.48, "ωB97M-V on a cluster": null}, "agreement": "The slab's 3 methods with dispersion agree on the sign, and span 0.05 eV, or 6% of r²SCAN+rVV10's value. RPBE, without dispersion, has the same sign as r²SCAN+rVV10.", "zero_point_term_to_add_eV": {"r²SCAN+rVV10": 0.11}}, {"quantity": "reaction energy", "definition": "The energy of the path's end less that of the reactants apart. It's negative where the step releases energy. The product is the minimum in which this path ends, and may not be the lowest.", "eV": {"r²SCAN+rVV10": -1.78, "CCSD(T) on a cluster": -1.62, "HSE06-D3(BJ)": -1.59, "rev-vdW-DF2": -1.56, "RPBE": -1.65, "ωB97M-V on a cluster": -1.65}, "agreement": "The slab's 3 methods with dispersion agree on the sign, and span 0.22 eV, or 12% of r²SCAN+rVV10's value. RPBE, without dispersion, has the same sign as r²SCAN+rVV10.", "zero_point_term_to_add_eV": {"r²SCAN+rVV10": 0.05}}, {"quantity": "reaction energy to the lowest product found", "definition": "The same equation's energy, to the lowest product of a separate search over sites and conformers, which a learned potential proposed and DFT relaxed. No path to that product was calculated. This case's series take this value. Its route or site: by a relay. In it N79 is bonded to H152, Si43 and Si67; Si85 is bonded to O154, O133, O151 and N94; N99 is bonded to H132, H155 and Si72; H152 is bonded to N79; O154 is bonded to H156 and Si85; H155 is bonded to N99.", "eV": {"r²SCAN+rVV10": -1.94, "HSE06-D3(BJ)": -1.76, "rev-vdW-DF2": -1.73, "RPBE": -1.88}, "agreement": "The slab's 3 methods with dispersion agree on the sign, and span 0.21 eV, or 11% of r²SCAN+rVV10's value. RPBE, without dispersion, has the same sign as r²SCAN+rVV10."}], "notes": ["Where two minima follow each other on the path, the saddle between them wasn't located. They can differ in conformation or in bonding.", "No rate is given, since the barrier or the vibrations that were calculated don't support one.", "CCSD(T) on a cluster gave no energy for the adsorbed complex. That calculation wasn't run.", "ωB97M-V on a cluster gave no energy for the adsorbed complex. That calculation wasn't run."], "states": {"about": "All of these are r²SCAN+rVV10's, unless a key names another method. An atom's number is its place in the cell, and a bonded neighbour is any atom within about 1.3 times the sum of the covalent radii, which at a saddle can be a mere contact. Energies count from the surface before the step, with any arriving gas far away. An imaginary wavenumber is from DFT's curvature along a direction that the optimiser's model gave, so its size is roughly a lower limit. Stiff vibrations are the harmonic ones above 1300 cm⁻¹, of the atoms around the reacting bonds alone. A slab's gap and edges are those of the whole thin slab at its k-points, surface states and underside included, so they aren't the material's own. Where a molecule has no bound empty level, its LUMO is a state of its box. The dipole is the whole cell's, and is positive where its positive end is on top. Bader's charges are from VASP's smooth valence density, in basins that critic2 found, and in tests lay up to 0.23 e from those of our DFT code (about 6% of Si's, and 10% of H's). ", "in_order": [{"state": "the surface before the step", "is": "a minimum", "lengths_Å": {"N79–H152": 3.54, "N99–H152": 1.03, "Si85–N79": 1.8}, "stiff_vibrations_per_cm": [1635, 3292, 3299, 3573, 3827], "bonded_neighbours_Å": {"N79": "Si67 1.73, Si43 1.74, Si85 1.80", "Si85": "O133 1.71, O151 1.77, N79 1.80, N94 1.84, N99 1.90", "N99": "H132 1.02, H152 1.03, Si72 1.78, Si85 1.90", "H152": "N99 1.03"}, "bader_charges_e": {"N79": -2.31, "Si85": 3.15, "N99": -1.8, "H152": 0.52}, "gap_eV": {"r²SCAN+rVV10": 4.61, "HSE06-D3(BJ)": 5.02}, "band_edges_from_the_vacuum_eV": {"r²SCAN+rVV10": {"highest_filled": -6.43, "lowest_empty": -1.81}, "HSE06-D3(BJ)": {"highest_filled": -7.06, "lowest_empty": -2.04}}, "dipole_e_Å": -1.08}, {"state": "the arriving gas", "is": "a molecule of H₂O", "lengths_Å": {"O154–H155": 0.96}, "stiff_vibrations_per_cm": [1629, 3778, 3882], "bonded_neighbours_Å": {"O154": "H155 0.96, H156 0.96", "H155": "O154 0.96"}, "bader_charges_e": {"O154": -1.25, "H155": 0.62}, "homo_lumo_gap_eV": {"r²SCAN+rVV10": 7.19, "HSE06-D3(BJ)": 7.95}}, {"state": "the adsorbed complex", "is": "a minimum off the path, the lowest that was found with the gas whole, which may lie at another site", "energy_eV": -0.77, "lengths_Å": {"O154–H155": 0.99, "O154–H143": 1.59, "H155–O151": 1.75}, "stiff_vibrations_per_cm": [1596, 1652, 3071, 3279, 3292, 3722, 3736, 3750], "bonded_neighbours_Å": {"H143": "O140 1.01", "O151": "H153 0.97, Si85 1.80", "O154": "H156 0.97, H155 0.99", "H155": "O154 0.99"}, "bader_charges_e": {"H143": 0.7, "O151": -1.45, "O154": -1.33, "H155": 0.69, "sum over the atoms from the gas": 0.01}, "gap_eV": {"r²SCAN+rVV10": 4.62, "HSE06-D3(BJ)": 5.03}, "dipole_e_Å": -1.03}, {"state": "the path's start", "is": "a minimum", "energy_eV": -1.44, "lengths_Å": {"Si85–O154": 3.77, "N99–H155": 2.94, "N79–H152": 1.02, "O154–H155": 0.98, "N99–H152": 1.88, "Si85–N79": 3.1}, "stiff_vibrations_per_cm": [1392, 1644, 3146, 3292, 3437, 3454, 3533, 3809], "bonded_neighbours_Å": {"N79": "H152 1.02, Si67 1.70, Si43 1.70", "Si85": "O151 1.63, O133 1.65, N94 1.72, N99 1.72", "N99": "H132 1.04, Si85 1.72, Si72 1.73", "H152": "N79 1.02", "O154": "H156 0.96, H155 0.98", "H155": "O154 0.98"}, "bader_charges_e": {"N79": -2.06, "Si85": 3.16, "N99": -2.03, "H152": 0.49, "O154": -1.31, "H155": 0.67, "sum over the atoms from the gas": 0.01}, "gap_eV": {"r²SCAN+rVV10": 4.63, "HSE06-D3(BJ)": 5.03}, "dipole_e_Å": -0.76}, {"state": "saddle 1", "is": "a saddle", "energy_eV": -0.1, "lengths_Å": {"Si85–O154": 2.24, "N99–H155": 2.39, "N79–H152": 1.02, "O154–H155": 0.97, "N99–H152": 1.87, "Si85–N79": 3.26}, "angles_deg": {"H155–O154–Si85": 107, "N79–Si85–O154": 137, "O154–H155–N99": 93, "H152–N99–H155": 146, "N99–H152–N79": 158, "Si85–N79–H152": 25}, "stiff_vibrations_per_cm": [1324, 1614, 3317, 3448, 3464, 3565, 3644, 3796], "bonded_neighbours_Å": {"N79": "H152 1.02, Si67 1.69, Si43 1.69", "Si85": "O151 1.64, O133 1.69, O154 2.24, N94 1.75, N99 1.83", "N99": "H132 1.02, Si72 1.75, Si85 1.83", "H152": "N79 1.02", "O154": "H155 0.97, H156 0.97, Si85 2.24", "H155": "O154 0.97"}, "bader_charges_e": {"N79": -2.06, "Si85": 3.13, "N99": -1.93, "H152": 0.49, "O154": -1.36, "H155": 0.68, "sum over the atoms from the gas": 0.0}, "gap_eV": {"r²SCAN+rVV10": 4.61, "HSE06-D3(BJ)": 5.02}, "dipole_e_Å": -0.69}, {"state": "intermediate 1", "is": "a minimum", "energy_eV": -0.11, "lengths_Å": {"Si85–O154": 2.0, "N99–H155": 2.25, "N79–H152": 1.02, "O154–H155": 0.98, "N99–H152": 1.82, "Si85–N79": 3.3}}, {"state": "intermediate 2", "is": "a minimum", "energy_eV": -0.13, "lengths_Å": {"Si85–O154": 2.01, "N99–H155": 2.23, "N79–H152": 1.01, "O154–H155": 0.99, "N99–H152": 2.42, "Si85–N79": 3.31}}, {"state": "saddle 2", "is": "a saddle", "energy_eV": 0.01, "lengths_Å": {"Si85–O154": 1.81, "N99–H155": 1.55, "N79–H152": 1.01, "O154–H155": 1.07, "N99–H152": 2.39, "Si85–N79": 3.38}, "angles_deg": {"H155–O154–Si85": 88, "N79–Si85–O154": 132, "O154–H155–N99": 129, "H152–N99–H155": 134, "N99–H152–N79": 108, "Si85–N79–H152": 18}, "imaginary_wavenumber_per_cm": 461, "stiff_vibrations_per_cm": [1599, 2251, 3314, 3427, 3441, 3544, 3803], "bonded_neighbours_Å": {"N79": "H152 1.01, Si43 1.69, Si67 1.69", "Si85": "O151 1.63, O133 1.71, O154 1.81, N94 1.75, N99 2.06", "N99": "H132 1.02, Si72 1.72, Si85 2.06", "H152": "N79 1.01", "O154": "H156 0.99, H155 1.07, Si85 1.81", "H155": "O154 1.07"}, "bader_charges_e": {"N79": -2.04, "Si85": 3.16, "N99": -1.85, "H152": 0.48, "O154": -1.42, "H155": 0.64, "sum over the atoms from the gas": -0.08}, "gap_eV": {"r²SCAN+rVV10": 4.63, "HSE06-D3(BJ)": 5.04}, "dipole_e_Å": -0.67}, {"state": "the path's end", "is": "a minimum", "energy_eV": -1.78, "lengths_Å": {"Si85–O154": 1.62, "N99–H155": 1.01, "N79–H152": 1.02, "O154–H155": 2.31, "N99–H152": 2.46, "Si85–N79": 3.83}, "stiff_vibrations_per_cm": [1561, 3460, 3486, 3531, 3563, 3662, 3829], "bonded_neighbours_Å": {"N79": "H152 1.02, Si43 1.70, Si67 1.70", "Si85": "O154 1.62, O151 1.64, O133 1.66, N94 1.74", "N99": "H155 1.01, H132 1.01, Si72 1.70", "H152": "N79 1.02", "O154": "H156 0.98, Si85 1.62", "H155": "N99 1.01"}, "bader_charges_e": {"N79": -2.02, "Si85": 3.18, "N99": -1.68, "H152": 0.47, "O154": -1.5, "H155": 0.49, "sum over the atoms from the gas": -0.32}, "gap_eV": {"r²SCAN+rVV10": 4.65, "HSE06-D3(BJ)": 5.05}, "dipole_e_Å": -0.66, "other_bonds_since_the_reactants": "Si85–N99 parted"}]}, "structures": {"about": "Positions in Å of the reacting groups and the atoms that hold them, with the vacuum along +z. The minima and saddles are r²SCAN+rVV10's. The slab is periodic in its plane, so two bonded atoms may be printed a cell apart.", "the path's start": "Si43 1.51 2.21 10.09; Si67 2.70 -0.25 11.52; Si72 -1.13 2.40 11.60; N79 1.95 1.27 11.43; Si85 1.13 2.67 14.08; N94 2.08 3.92 13.36; N99 -0.17 2.24 13.03; H132 -0.78 1.69 13.65; O133 0.47 3.20 15.50; O151 2.04 1.39 14.49; H152 1.20 1.33 12.12; O154 -2.38 3.31 15.30; H155 -1.42 3.26 15.49; H156 -2.76 3.92 15.94", "saddle 1": "Si43 1.51 2.21 10.09; Si67 2.69 -0.25 11.52; Si72 -1.09 2.42 11.64; N79 1.99 1.28 11.41; Si85 1.24 2.73 14.23; N94 2.07 3.84 13.17; N99 -0.09 2.26 13.07; H132 -0.49 1.45 13.53; O133 1.86 3.49 15.61; O151 1.90 1.25 14.52; H152 1.39 1.53 12.20; O154 -0.51 2.81 15.62; H155 -1.28 2.43 15.14; H156 -0.58 3.78 15.52", "saddle 2": "Si43 1.50 2.21 10.08; Si67 2.70 -0.25 11.53; Si72 -1.09 2.40 11.64; N79 2.04 1.30 11.41; Si85 1.37 2.74 14.39; N94 2.09 3.85 13.24; N99 -0.11 2.22 13.05; H132 -0.06 1.20 13.13; O133 2.28 3.38 15.68; O151 1.94 1.22 14.52; H152 2.10 1.90 12.22; O154 -0.18 3.00 15.29; H155 -0.70 2.64 14.43; H156 -0.27 3.99 15.28", "the path's end": "Si43 1.50 2.21 10.09; Si67 2.69 -0.22 11.56; Si72 -1.17 2.40 11.56; N79 2.01 1.33 11.45; Si85 1.99 2.92 14.94; N94 2.26 3.90 13.53; N99 -0.18 2.37 12.94; H132 0.34 1.50 13.00; O133 3.20 3.41 15.96; O151 2.37 1.35 14.71; H152 2.15 1.96 12.24; O154 0.55 3.06 15.65; H155 -0.69 2.47 13.80; H156 0.13 3.92 15.45"}, "notes_on_the_results": {"doubts": ["The crystal's own narrow channels run straight through the slab, to its held back. Its lowest empty level lies at its back.", "At the path's start N79–Si85 and N99–H152 parted already. No saddle was located for that, and one may lie higher.", "By the path's end, Si85–N99 parted too. The equation doesn't show that, and the energies include it.", "One of the adsorbed forms that were tried reacted as DFT relaxed it, by this step or another, so there may be a way with no barrier."]}, "run_times": ["search for the lowest product with the learned potential PET-MAD and D3(BJ), 5 runs (153 to 156 atoms): 700 to 1,201 s each on 16 vCPUs (AMD EPYC, Intel Xeon).", "relaxations with the learned potential PET-MAD and D3(BJ) (153 atoms): 913 s on 8 vCPUs (AMD EPYC).", "search for the step's paths with the learned potential PET-MAD and D3(BJ) (156 atoms): 13,100 s on 16 vCPUs (AMD EPYC).", "starts for a second search with the learned potential PET-MAD and D3(BJ) (156 atoms): 705 s on 8 vCPUs (AMD EPYC).", "searches for saddles and their ends with a learned potential, and not DFT (156 atoms): 285 s on one shared H100.", "single points on a second search's paths with the learned potential PET-MAD and D3(BJ) (156 atoms): 92 s on 4 vCPUs (Intel Xeon).", "first guesses at the step's saddles with the learned potential PET-MAD and D3(BJ) (156 atoms): 565 s on 16 vCPUs (AMD EPYC).", "relaxations with a learned potential, and not DFT (156 atoms): 75 s on one shared H100.", "checks of the proposed structures with the learned potential PET-MAD and D3(BJ) (156 atoms): 36 s on 8 vCPUs (AMD EPYC).", "single points of a molecule or a capped cluster in HSE06-D3(BJ), ωB97M-V, r²SCAN+rVV10, in a triple-zeta basis, in PySCF, 2 runs (3 to 24 atoms): 12 to 460 s each on 8 vCPUs (AMD EPYC).", "CCSD(T) of a molecule or a capped cluster in a triple-zeta basis, with MP2 in a quadruple-zeta one, in PySCF (24 atoms): 2,294 s on 16 vCPUs (AMD EPYC).", "CCSD(T) of a molecule or a capped cluster in a triple-zeta basis, with MP2 in a quadruple-zeta one, in PySCF (3 atoms): 6 s on 8 vCPUs (AMD EPYC).", "single points of a molecule or a capped cluster in HSE06-D3(BJ), ωB97M-V, r²SCAN+rVV10, in a triple-zeta basis, in PySCF, 4 runs (27 atoms): 223 to 241 s each on 16 vCPUs (AMD EPYC, Intel Xeon).", "CCSD(T) of a molecule or a capped cluster in a triple-zeta basis, with MP2 in a quadruple-zeta one, in PySCF, in which at least one calculation stopped for want of memory, 4 runs (27 atoms): 92 to 109 s each on 16 vCPUs (AMD EPYC, Intel Xeon).", "CCSD(T) of a molecule or a capped cluster in a triple-zeta basis, with MP2 in a quadruple-zeta one, in PySCF, 4 runs (27 atoms): 1,836 to 2,132 s each on 32 vCPUs (AMD EPYC, Intel Xeon)."]}